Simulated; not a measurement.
{"formula": "ZrSiS", "space_group": "P4/nmm", "property": "a first look at the phonon spectrum and its stability", "method": {"name": "harmonic phonons in a learned potential, starting from the crystal as relaxed in r²SCAN", "program": "the learned potential PET-MAD", "settings": {"potential": "PET-MAD"}, "run_in": "PET-MAD", "by_quantity": ["standard entropy: PET-MAD, harmonic, on a structure that the potential relaxed and DFT didn't, at 298 K", "heat capacity: PET-MAD, harmonic, at constant volume, on a structure that the potential relaxed and DFT didn't, at 298 K", "highest phonon at Γ without LO–TO splitting: PET-MAD, harmonic, on a structure that the potential relaxed and DFT didn't"], "in_general": "The potential, and not DFT, relaxes the crystal. Force constants come from moving each atom in a supercell. A potential has no electric fields or spins, so the LO–TO splitting is missing. In PET-MAD, 14 of 217 non-magnetic crystals known at room temperature have imaginary modes, and nine in ten of the stable ones' entropies lie within 8% of measured ones (CRC Handbook; Robie and Hemingway, 1995). The potential gives the forces, and no DFT is run. Our own scripts relax the crystal, and find the force constants and frequencies at the calculated wavevectors. phonopy interpolates, and the scripts sum over its modes."}, "notes": ["Dispersion: every mode's frequency in cm⁻¹ along three lines from Γ, in the reciprocal axes of the conventional cell, up to the wave that doubles the primitive cell. A point with * is interpolated."], "values": {"has_no_imaginary_phonon_by_a_learned_potential": true, "lowest_optical_phonon_at_Γ_(negative_if_imaginary)_by_a_learned_potential_in_cm⁻¹": 133, "highest_phonon_at_Γ_without_the_LO_shift_by_a_learned_potential_in_cm⁻¹": 325, "lowest_phonon_among_the_waves_that_double_the_cell_(negative_if_imaginary)_by_a_learned_potential_in_cm⁻¹": 74, "most_imaginary_phonon_(negative_or_0_if_there_is_none)_by_a_learned_potential_in_cm⁻¹": 0, "top_of_the_phonon_spectrum_by_a_learned_potential_in_cm⁻¹": 371, "mean_phonon_frequency_by_a_learned_potential_in_cm⁻¹": 250, "ratio_of_the_lowest_phonon_gap's_upper_edge_to_its_lower_(1_if_there_is_no_gap)_by_a_learned_potential": 1, "zero-point_energy_by_a_learned_potential_in_meV_per_atom": 46.4, "vibrational_entropy_at_298_K_by_a_learned_potential_in_J/(K·mol_of_atoms)": 23.4, "harmonic_heat_capacity_at_298_K_by_a_learned_potential_in_J/(K·mol_of_atoms)": 21.9}, "structure": {"origin_choice": 2, "cell": {"a": 3.549, "c": 8.145}, "sites": [["Zr", "2c", 0.25, 0.25, 0.2684], ["Si", "2a", 0.75, 0.25, 0], ["S", "2c", 0.25, 0.25, 0.6228]], "relaxed_in": "r²SCAN", "starting_structure": "a measured one from the Crystallography Open Database"}, "notes_on_the_results": {"notes": ["Harmonic phonons in the learned potential PET-MAD, which learned r²SCAN, from moving each atom in a supercell at least 14 Å across. The potential itself relaxed the crystal, to 17.07 Å³ per atom, and every value here is for that structure, which DFT didn't relax.", "Stability: no mode is imaginary at the wavevectors that were calculated, and the interpolation finds none between them, though it can miss a weak instability to a uniform strain.", "At Γ the optical modes are at 133 (×2), 187, 197 (×2), 275 (×2), 277, 309 (×2), 311, 312, 322 (×2) and 325 cm⁻¹. The whole spectrum's top is 371 cm⁻¹.", "On the zone's boundary, where a wave doubles the cell, the lowest mode at each point is 74 cm⁻¹ at Z, 147 cm⁻¹ at M, 154 cm⁻¹ at R, 158 cm⁻¹ at A and 165 cm⁻¹ at X. The softest has 64% of its kinetic energy on Zr and 27% on Si, and moves the atoms mostly perpendicular to c. Si moves furthest.", "The spectrum has no gap wider than 6 cm⁻¹.", "The mean frequency is 250 cm⁻¹. By element it is 179 for Zr, 299 for Si and 271 for S. At 298 K the root-mean-square displacement along one axis, averaged over all directions, is 0.061 Å for Zr, 0.067 Å for Si and 0.068 Å for S.", "The zero-point energy is 46.4 meV per atom, and the vibrational free energy, with it, is 15 meV per atom at 298 K, −87 at 600 K and −279 at 1000 K. At 298 K the entropy is 23.4 and the heat capacity at constant volume 21.9 J/(K·mol of atoms), which is 88% of 3R. These leave out anharmonicity, thermal expansion and any part of the electrons or spins.", "Along (ζ, 0, 0), ζ = 0: 0 (×3), 133 (×2), 187, 197 (×2), 275 (×2), 277, 309 (×2), 311, 312, 322 (×2), 325; ζ = 1/8*: 48, 55, 75, 138, 139, 179, 209, 223, 274 (×2), 274, 305, 307, 311, 313, 321, 329, 336; ζ = 1/4: 97, 106, 139, 151, 157, 176, 238, 264, 266, 270, 271, 294, 300, 312, 320, 326, 338, 356; ζ = 3/8*: 139, 145, 164, 169, 180, 188, 253, 255, 263, 279, 280, 298, 308, 317, 332, 334, 336, 365; ζ = 1/2: 165 (×2), 165 (×2), 194 (×2), 249 (×2), 267 (×2), 303 (×2), 312 (×2), 339 (×2), 352 (×2).", "Along (ζ, ζ, 0), ζ = 0: as above; ζ = 1/8*: 62, 69, 110, 138, 148, 178, 204, 250, 270, 272, 273, 305, 308, 310, 311, 317, 334, 343; ζ = 1/4: 107, 132, 153, 171, 175, 181, 211, 253, 262, 269, 292, 309, 312, 318, 320, 331, 334, 347; ζ = 3/8*: 137, 161, 169, 174, 180, 186, 213, 255, 263, 265, 272, 281, 309, 319, 327, 330, 363, 369; ζ = 1/2: 147 (×2), 175 (×2), 186 (×2), 213 (×2), 270 (×2), 274 (×2), 311 (×2), 336 (×2), 369 (×2).", "Along (0, 0, ζ), ζ = 0: as above; ζ = 1/8*: 21 (×2), 31, 129 (×2), 182, 200 (×2), 275 (×2), 279, 309 (×2), 310, 311, 322 (×2), 326; ζ = 1/4*: 42 (×2), 60, 118 (×2), 171, 204 (×2), 273 (×2), 283, 307, 309 (×2), 311, 322 (×2), 328; ζ = 3/8*: 62 (×2), 85, 104 (×2), 155, 208 (×2), 272 (×2), 288, 302, 309 (×2), 311, 322 (×2), 330; ζ = 1/2: 74 (×2), 94 (×2), 98, 146, 210 (×2), 271 (×2), 292, 299, 309 (×2), 311, 322 (×2), 331."]}, "run_times": {"this_calculation": ["The learned potential PET-MAD, relaxation, and finite-displacement phonons in a supercell (192 atoms, 36 displacements): 45 s on 4 vCPUs (AMD EPYC).", "phonopy, phonon spectrum and thermal properties from given force constants (6 atoms): 1 s on 4 vCPUs (AMD EPYC).", "phonopy, phonon dispersion from given force constants (6 atoms): 2 s on 4 vCPUs (AMD EPYC).", "Together these used 3.2 vCPU-minutes."]}}